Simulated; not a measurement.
{"formula": "HgPuCl6", "space_group": "C2/m", "property": "effective masses", "method": {"name": "r²SCAN+rVV10 without spin–orbit coupling or phonons, as the bare bands' conductivity masses, averaged over each edge's carriers at 300 K", "program": "The DFT code and BoltzTraP2 26.3.1", "known_error": "We have no test on magnets or on bands as narrow as its electrons', whose masses depend strongly on the functional, and whose real carriers often hop as small polarons."}, "notes": ["A carrier's mass is the harmonic mean over directions.", "The distance to the next band is the least at one k-point, among the states within 0.1 eV of the edge.", "A density-of-states mass is that of one band with both spins which would hold as many carriers.", "The moments are held in their order, which a real crystal may have lost at 300 K. Another order, even of nearly the same energy, can halve or double a heavy mass.", "Values are capped at 50 mₑ. A heavier mass is only rough, and the interpolation's noise can make it far too light.", "In reality an actinide's 5f bands are much changed by spin–orbit coupling and by correlation, which are left out, so the figures for any edge that is made of them are only a rough guide.", "Coordinates of k are in the reciprocal axes of the conventional cell.", "The remaining notes are on the crystal's structure and ground state.", "A partly filled 5f shell has several states in r²SCAN, and a calculation can end in one that is up to 0.1 eV per atom above the lowest, with another gap and another ranking of the magnetic orders.", "r²SCAN puts the filled 5f levels of plutonium too high and the empty ones too low, so the real gap may be much wider than r²SCAN's, as it was by 1.5 to 2 eV in our tests of three dioxides.", "r²SCAN+rVV10 can choose the wrong magnetic order, or give one to a crystal that really has none."], "caution": "Some of these results are doubtful; see the notes after them.", "values": {"electron_mass_mₑ": 8.7, "electron_masses_by_direction_mₑ": {"at 9° from [10−1]": 4.5, "at 9° from [101]": 8.3, "along b": "over 50"}, "electron_mass_within_layers_mₑ": 5.9, "electron_density_of_states_mass_mₑ": 7.4, "effective_density_of_conduction_states_at_300_K_per_cm3": 5.1e+20, "conduction_bottom_at": "near k = (0.46, 0, −0.54)", "distance_to_the_next_conduction_band_of_its_spin_eV": 0.16, "distance_to_the_conduction_bottom_of_the_other_spin_eV": 1.11, "hole_mass_mₑ": 1.9, "hole_masses_by_direction_mₑ": {"along [10−1]": 0.77, "along [101]": 4.3, "along b": 20}, "hole_mass_within_layers_mₑ": 1.3, "hole_density_of_states_mass_mₑ": 3.6, "effective_density_of_valence_states_at_300_K_per_cm3": 1.7e+20, "valence_top_at": "zone-boundary point k = (0, 0, 0.5)", "distance_to_the_next_valence_band_of_its_spin_eV": 0.08, "distance_to_the_valence_top_of_the_other_spin_eV": 0.18}, "structure": {"cell": {"a": 6.58, "b": 10.872, "c": 6.57, "beta": 108.75}, "sites": [["Hg", "2a", 0, 0, 0], ["Pu", "2d", 0, 0.5, 0.5], ["Cl", "4i", 0.2586, 0, 0.7376], ["Cl", "8j", 0.2498, 0.1656, 0.2476]], "relaxed_in": "r²SCAN+rVV10", "starting_structure": "a calculated one from the Alexandria database"}, "ground_state": {"method": "r²SCAN+rVV10", "program": "dft", "energy_above_hull_meV_per_atom": 61, "magnetic_order": "ferromagnetic", "kind_of_order_is_decided_in_this_method": false}, "notes_on_the_results": {"notes": ["Electrons, whose edge lies at a point near k = (0.46, 0, −0.54): 4.55 mₑ at 9° from [10−1], 8.34 at 9° from [101] and 140 along b, with a harmonic mean of 8.65. Within the layers the mass runs from 4.55 mₑ at 9° from [10−1] to 8.34 at 9° from [101], with a harmonic mean of 5.89. Their density-of-states mass, that of one band with both spins which would hold as many carriers as all their valleys do, is 7.45 mₑ. At the edge's own wavevector, the next band of its spin lies 0.28 eV higher. Among the states within 0.1 eV of the edge, that vertical distance falls to about 0.16 eV. The other spin's edge lies about 1.11 eV higher.", "HSE06 puts the valence top at zone-boundary point k = (0, 1, 0), so the holes' masses may differ from these.", "The gap of these bands, 1.06 eV, is well under HSE06's, 2.19, so their edges may be other states than the real ones, or have other shapes.", "The remaining notes are on the crystal's structure and ground state.", "The ground state's moments on plutonium are the spins alone, without the orbital moments that spin–orbit coupling brings. The real moments on plutonium, and their order, may be quite different, or they may vanish.", "The magnetic order is undecided, since the lowest states are too close to rank with confidence."]}, "run_times": {"this_property": ["r²SCAN+rVV10 single point with band energies, 5 runs (8 atoms, 192 k-points, spin-polarised): from 39 s (bands at 84 k-points) to 67 s (bands at 263 k-points) on 16 vCPUs (Intel Xeon), summing to 4.5 min.", "BoltzTraP2, band interpolation and Boltzmann transport (8 atoms, 8 bands, 605 irreducible k-points): 7 s on 4 vCPUs (AMD EPYC).", "Together these used 73 vCPU-minutes."]}}